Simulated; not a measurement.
{"formula": "Ti2Fe2Co2InAl", "space_group": "P-4m2", "property": "orbital make-up of the electronic states", "method": {"name": "r²SCAN, with Löwdin's projections of the states", "program": "our DFT code", "known_error": "In our tests on 61 crystals, our DFT code and VASP agreed within 0.05 eV on a centre and 1 point on a share nine times in ten, but another choice of orbitals often changes a share by 10 to 60% of itself, and typically moves a centre by 0.1 eV, or by 0.3 for an early metal's d and 0.7 for a metal's p."}, "notes": ["Our DFT code projects the states on free atoms' orbitals, made orthogonal by Löwdin's method, and our own script averages over energy, so counts and shares are approximate.", "A shell's centre is the mean energy of the middle 80% of its filled states, over all its element's atoms, and its marks are the means around their 10% and 90% points. Its count includes its share of the bonds, so a formally empty shell has one too.", "Energies are from the Fermi level, and states are counted down to −12 eV, or −17 for Ti 3d, In 5s, In 5p and Al 3p. A shell may have gaps between its marks, so its centre is a mean and needn't be a level. Weight in a distant band can pull a mark far out, and the centre too.", "Densities of states are of both spins, and are converged to about 5%, except beside narrow peaks and in dips. Those at the Fermi level are averaged over about 0.1 eV, so beside a steep edge they take in its tail.", "The rest of the states lies in shells that aren't named, such as most elements' outer s, or in no orbital, as between the atoms. Most metals' empty p shells aren't projected on, so their neighbours' counts and shares take in part of that weight.", "These states are calculated without spin–orbit coupling, which would split In 5p.", "The remaining notes are on the crystal's structure and ground state.", "r²SCAN puts the magnetic metals Cr, Fe and Co too low in energy beside many of their compounds, so one that has been made can seem unstable, most of all where that element is among its competing phases.", "r²SCAN can give a metal moments that are too large, or that the real one lacks, and can choose the wrong order."], "values": {"filled_shells": {"Ti 3d": {"electrons_per_atom": 3.0, "centre_eV": -1.87, "lower_mark_eV": -4.4, "upper_mark_eV": -0.5}, "Fe 3d": {"electrons_per_atom": 6.9, "centre_eV": -1.97, "lower_mark_eV": -3.6, "upper_mark_eV": -0.5}, "Co 3d": {"electrons_per_atom": 7.9, "centre_eV": -2.02, "lower_mark_eV": -3.5, "upper_mark_eV": -0.9}, "In 5s": {"electrons_per_atom": 1.2, "centre_eV": -6.85, "lower_mark_eV": -8.5, "upper_mark_eV": -3.2}, "In 5p": {"electrons_per_atom": 2.8, "centre_eV": -3.14, "lower_mark_eV": -5.6, "upper_mark_eV": -0.9}, "Al 3p": {"electrons_per_atom": 2.7, "centre_eV": -3.13, "lower_mark_eV": -5.4, "upper_mark_eV": -1.0}}, "states_at_the_fermi_level_per_eV_per_atom": 0.38, "mean_states_per_eV_per_atom_in_ranges_from_the_fermi_level": {"−1.5 to 0 eV": 1.32, "−0.3 to 0 eV": 0.5, "0 to 0.3 eV": 0.54, "0 to 1.5 eV": 0.52}, "shares_at_the_fermi_level_percent": {"Fe 3d": 47, "Co 3d": 20, "Ti 3d": 17, "Al 3p": 5, "In 5p": 3, "the rest": 8}, "states_at_the_fermi_level_per_eV_per_atom_of_its_element": {"Ti 3d": 0.26, "Fe 3d": 0.7, "Co 3d": 0.3, "In 5s": 0.008, "In 5p": 0.087, "Al 3p": 0.14}}, "structure": {"cell": {"a": 4.275, "c": 5.888}, "sites": [["Ti", "1a", 0, 0, 0], ["Ti", "1c", 0.5, 0.5, 0.5], ["Fe", "2g", 0, 0.5, 0.2616], ["Co", "2g", 0, 0.5, 0.735], ["In", "1b", 0.5, 0.5, 0], ["Al", "1d", 0, 0, 0.5]], "relaxed_in": "r²SCAN", "starting_structure": "a calculated one from the Open Quantum Materials Database"}, "ground_state": {"method": "r²SCAN", "program": "our DFT code", "energy_above_hull_meV_per_atom": 140, "magnetic_order": "antiferromagnetic"}, "notes_on_the_results": {"notes": ["Within 1.5 eV of the Fermi level the density of states, per eV and atom and averaged over about 0.1 eV, is highest (2.29) at −1.30 eV. It stays above half of that from −1.73 to −0.88 eV, which reaches beyond those 1.5 eV. Within 1.5 eV of the Fermi level it is lowest (0.34) at +0.45 eV."]}, "run_times": {"this_property": ["Our DFT code, r²SCAN single point with density of states (8 atoms, 384 k-points, 2,475-point k-mesh for the density of states, spin-polarised): 91 s on 16 vCPUs (AMD EPYC)."]}}